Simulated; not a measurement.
{"formula": "HfZr6In5", "space_group": "P2/m", "property": "optical response and colour of a metal", "method": {"name": "r²SCAN", "program": "dft", "known_error": "In our tests on 21 metals, its reflectance near 633 nm missed the measured one by 4 percentage points in the median, but by 19 to 28 in copper, TiN and AuAl₂, and in an earlier test by 38 in VN."}, "notes": ["The spectrum is that of independent particles, without local fields or spin–orbit coupling. The free electrons' damping isn't calculated, but taken as 0.1 eV. The transitions between bands are smeared by 0.1 eV, and their lifetimes, which would smooth peaks and dips, are left out.", "A reflectance is a flat surface's at normal incidence, and the colour is that of its mirror reflection in daylight. They and ε are means over polarisations. The film is free-standing and has that mean ε, and the sunlight is AM1.5G. The sphere is far smaller than the wavelength, and a value for a range is a mean over photon energy.", "The lowest plasmon is taken as the first energy at which ε₁ rises through zero with an ε₂ under 2, or under 5 if that zero is sharp. The strongest peak of energy loss can lie far higher. Over 8 eV ε₁ often grazes zero, so the plasmon can be many eV wide, and another zero could have counted. Its energy hasn't been tested against measurement."], "values": {"unscreened_plasma_energy_of_free_electrons_eV": 2.27, "least_unscreened_plasma_energy_over_polarisations_eV": 1.99, "polarisation_of_plasmon_and_onset": "in the direction in which the crystal conducts best", "lowest_plasmon_eV": 14.4, "interband_onset_eV": null, "reflectance_percent": {"450 nm": 48, "550 nm": 50, "633 nm": 53, "650 nm": 53}, "permittivity_at_633_nm": {"ε1": 0.3, "ε2": 19}, "interband_ε2": {"0.5 eV": 87, "0.75 eV": 55, "1 eV": 41, "1.25 eV": 26, "1.5 eV": 24, "2 eV": 18, "3 eV": 15, "5 eV": 9.7}, "colour_CIELAB": {"L*": 76, "a*": 1, "b*": 2, "C*": 3}, "sunlight_absorbed_by_an_opaque_piece_percent": 43, "daylight_through_a_10_nm_film_percent": 26, "width_of_hyperbolic_range_eV": 0.0, "absorption_of_a_small_sphere_in_water_um2_per_um3": {"400 to 700 nm": 15, "700 to 1350 nm": 5.5}, "mean_interband_ε2_from_800_to_2500_nm": 43}, "structure": {"cell": {"a": 5.372, "b": 6.366, "c": 7.776, "beta": 93.25}, "sites": [["Hf", "1a", 0, 0, 0], ["Zr", "2j", 0.5, 0.246, 0], ["Zr", "4o", 0.1612, 0.2488, 0.333], ["In", "1b", 0, 0.5, 0], ["In", "2m", 0.3297, 0, 0.673], ["In", "2n", 0.3364, 0.5, 0.6643]], "relaxed_in": "r²SCAN", "starting_structure": "a calculated one from the Alexandria database"}, "ground_state": {"method": "r²SCAN", "program": "dft", "energy_above_hull_meV_per_atom": 33, "magnetic_order": "none"}, "notes_on_the_results": {"notes": ["The free electrons' plasma energy is 2.27 eV (2.6 at 20° from c, 2.2 along b and 2.0 at 23° from a). The plasmon is given for light polarised in the direction in which the crystal conducts best. That polarisation's ε₁ first rises through zero at 1.49 eV, but with an ε₂ of 18 that is too damped to count as a plasmon. The lowest zero that is sharp, or has little loss, is the plasmon at 14.40 eV.", "For light polarised in the direction in which the crystal conducts best, the ε₂ of the transitions between bands is already over 1 at 0.3 eV, the lowest energy that is looked at, so no onset is given. A clear window, in which it stays under 1 just above the plasmon, is looked for only where the plasmon lies under 5 eV.", "At 633 nm, by axis, ε is −0.92 + 19i along b, −0.36 + 20i at 45° from c and 2.2 + 18i at 41° from a. Depending on the polarisation, the reflectance runs from 50 to 54%, a contrast of 4 points.", "The absorption of a small sphere of it in water has no strong, clear peak between 0.5 and 5 eV, but rises to 52 μm² per μm³ by 5 eV. The sphere's plasmon needs ε₁ near −3.5 and a small ε₂.", "From 0.3 eV, the lowest energy that is looked at, to 2.34 eV, ε₁ is negative for one polarisation and positive for another, and that is the widest of several such stretches. But to count as hyperbolic it has to be larger in size than ε₂ in both, and no such range is 0.05 eV wide. Within that stretch it comes nearest at 0.38 eV, where ε is −27 + 123i at 14° from c and 21 + 122i along b."]}, "run_times": {"this_property": ["r²SCAN single point with independent-particle optics (12 atoms, 240 k-points, 120-point k-mesh for the optics, 193 bands, k·p interpolation between the k-points): 56 s on 16 vCPUs (AMD EPYC)."]}}